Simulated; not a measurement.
{"formula": "CaMn3(CO3)4", "space_group": "R32", "property": "band gap and magnetic moments under pressure", "method": {"name": "r²SCAN+U (U = 1.7 eV on Mn), from cells of slightly less and more volume with the shape and atoms relaxed, at 0 K", "program": "dft", "known_error": "In our tests of r²SCAN on nine mostly stiff crystals without moments, the gap's dE/d ln V was on average 1.0 eV from the measured one and its dE/dP 7 meV per GPa, though a soft crystal's error per GPa can be many times that, and those tests say nothing of a magnet's slopes."}, "notes": ["The remaining notes are on the crystal's structure and ground state.", "In our tests on oxides of divalent Mn or Ni, the gap in r²SCAN with a U was mostly too narrow, by up to 1.8 eV.", "r²SCAN+U can choose the wrong magnetic order, or give one to a crystal that really has none."], "caution": "Some of these results are doubtful; see the notes after them.", "structure": {"cell": {"a": 9.734, "c": 8.09}, "sites": [["Ca", "3a", 0, 0, 0], ["Mn", "9d", 0.534, 0, 0], ["C", "3b", 0, 0, 0.5], ["C", "9e", 0.4629, 0, 0.5], ["O", "9e", 0.5949, 0, 0.5], ["O", "9e", 0.868, 0, 0.5], ["O", "18f", -0.0008, 0.2003, 0.8244]], "relaxed_in": "r²SCAN+U (U = 1.7 eV on Mn)", "starting_structure": "a calculated one from the Alexandria database"}, "values": {"gap_slope_with_pressure_meV_per_GPa": -33.4, "gap_slope_with_log_volume_eV": 3.32, "least_direct_gap_slope_with_log_volume_eV": 3.9, "log_moment_slope_with_log_volume": 0.04, "hydrostatic_bulk_modulus_GPa": 99.5}, "ground_state": {"method": "r²SCAN+U", "program": "dft", "energy_above_hull_meV_per_atom": 15, "band_gap_eV": 4.06, "magnetic_order": "antiferromagnetic"}, "notes_on_the_results": {"notes": ["With 2% less and more volume (steps of 0.02 in ln V), and the shape and atoms relaxed, in the same magnetic order, the pressure changes by +2.08 and −1.90 GPa, which is a bulk modulus of 99.5 GPa. Each 1% of volume changes a by 0.19% and c by 0.61%.", "The r²SCAN+U gap changes by −70 meV when squeezed and by +63 meV when stretched, so dE/d ln V is 3.32 eV and dE/dP is −33.4 meV per GPa.", "The least direct gap changes by −81 meV when squeezed and by +75 meV when stretched, so its dE/d ln V is 3.90 eV and its dE/dP is −39.2 meV per GPa.", "The integral of the spin density's size, which is 0.74 μB per atom, changes by −0.09% when squeezed and by +0.08% when stretched, so d ln m/d ln V is 0.04.", "Its elastic constants didn't settle whether the structure is mechanically stable, and these results are for it with its symmetry kept."]}, "run_times": {"this_property": ["r²SCAN+U relaxation in a fixed cell, 7 runs (40 atoms, 108 k-points, spin-polarised): from 79 s (2 steps) to 2.7 min (6 steps) on 16 vCPUs (AMD EPYC), summing to 14 min.", "r²SCAN+U single point with band energies, 3 runs (40 atoms, 108 k-points, bands at 39 k-points, spin-polarised): 76 to 95 s each on 16 vCPUs (AMD EPYC), summing to 4.3 min.", "Together these used 5.0 vCPU-hours."]}}